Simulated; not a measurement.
{"material": "amorphous Ta₅₄Zr₄₆ oxide", "nominal_atomic_percent": {"O": 69.42, "Ta": 16.51, "Zr": 14.07}, "how_its_cells_were_made": "The learned potential PET-MAD-S 1.6 cooled 6 melts of about 99 atoms (starting temperature 4000 to 4500 K) at 89 to 99 K/ps, with its pressure corrected to DFT's, to 45% of their starting temperature, and then to 300 K in a few ps. VASP, in r²SCAN+rVV10 without spin, then relaxed each glass's atoms and volume at 0 K. Springs kept the hot anions from pairing. So fast a quench leaves more disorder than a real glass has, and the composition may really crystallise or unmix.", "cell": "Number 1 of 6. One cell's values scatter about the glass's.", "atoms_in_the_cell": {"O": 68, "Ta": 16, "Zr": 14}, "structure": {"method": "A learned potential's quench, last relaxed in r²SCAN+rVV10 by our DFT code.", "cubic_cell_side_angstrom": 10.917, "positions_angstrom": {"O": [[4.93, 8.1, 3.63], [9.32, 6.82, 8.81], [9.73, 3.43, 0.11], [2.78, 6.41, 3.22], [0.68, 1.73, 4.79], [9.56, 8.06, 3.23], [2.74, 6.19, 10.82], [3.71, 10.21, 7.36], [3.78, 1.1, 9.21], [6.22, 0.24, 9.16], [5.11, 6.01, 1.21], [7.95, 8.83, 5.0], [4.16, 7.64, 8.03], [10.35, 4.17, 7.58], [8.52, 5.98, 5.29], [0.85, 9.61, 10.91], [6.11, 9.92, 6.86], [9.49, 7.34, 0.59], [0.28, 6.55, 6.6], [5.93, 8.46, 10.56], [10.6, 1.75, 2.13], [2.69, 3.46, 3.08], [3.0, 0.5, 3.51], [10.04, 0.89, 10.3], [4.71, 5.24, 9.09], [10.69, 1.71, 7.31], [6.3, 3.82, 5.59], [5.41, 6.46, 5.92], [9.92, 3.64, 4.01], [8.85, 10.41, 2.05], [2.81, 7.91, 5.71], [5.59, 2.7, 8.34], [6.76, 1.38, 6.43], [3.43, 5.02, 5.04], [1.24, 2.17, 9.38], [3.97, 2.05, 5.88], [8.62, 10.79, 7.82], [0.53, 10.11, 2.98], [8.67, 3.08, 5.9], [4.81, 0.91, 1.0], [0.4, 4.77, 2.08], [8.44, 9.65, 10.3], [6.75, 7.77, 8.32], [7.2, 7.63, 2.17], [9.51, 0.12, 5.44], [0.99, 7.41, 1.43], [7.27, 1.33, 0.26], [10.0, 8.79, 6.81], [0.44, 4.74, 9.66], [1.1, 4.25, 5.47], [3.36, 8.63, 1.16], [6.18, 4.93, 3.3], [1.32, 7.46, 8.98], [3.12, 9.31, 9.61], [5.97, 3.7, 0.37], [6.25, 9.95, 2.08], [7.17, 0.14, 4.05], [8.74, 5.29, 2.27], [1.83, 0.87, 0.88], [0.96, 10.29, 8.35], [7.36, 5.9, 10.87], [1.26, 10.05, 5.91], [5.16, 2.23, 3.08], [0.23, 6.37, 3.98], [7.14, 5.15, 7.88], [7.85, 3.02, 2.36], [3.53, 3.21, 0.23], [8.53, 2.39, 8.85]], "Ta": [[9.83, 3.4, 1.98], [3.97, 6.96, 4.69], [7.59, 10.65, 5.9], [10.53, 3.0, 9.25], [8.24, 0.47, 9.72], [1.4, 0.11, 4.31], [7.85, 9.17, 3.08], [0.01, 6.1, 8.38], [10.6, 3.05, 5.85], [5.69, 6.33, 7.75], [10.34, 6.66, 2.09], [6.88, 4.94, 1.49], [4.12, 4.99, 10.82], [10.43, 10.59, 7.07], [1.68, 4.99, 3.79], [2.04, 8.07, 10.89]], "Zr": [[2.35, 8.79, 7.52], [4.87, 0.98, 7.25], [7.92, 4.37, 4.38], [9.83, 7.41, 5.3], [6.58, 1.08, 2.23], [5.24, 9.23, 8.77], [5.26, 8.23, 1.58], [3.25, 1.82, 1.94], [7.32, 3.24, 7.44], [4.61, 3.43, 4.63], [2.03, 0.35, 9.83], [10.67, 10.83, 1.24], [5.36, 1.93, 10.25], [8.01, 7.64, 10.17]]}}, "density": {"method": "The volume that VASP's r²SCAN+rVV10 gave after the learned potential's quench.", "known_error": "It was 4% from the measured density (root mean square) in 45 oxide glasses and dense films.", "g_per_cm3": 6.71}, "thermal_conductivity": {"method": "Calculated by the harmonic theory of Allen and Feldman, in r²SCAN+rVV10 without spin, by our plane-wave PAW DFT code. That relaxed the cell's atoms again at its volume, to 0.003 eV/Å, and found its force constants by perturbation theory, at 500 eV and Γ. They were interpolated to 4×4×4 wavevectors, with the long-ranged forces of the Born charges. A mode's diffusivity sums its couplings to the others by the heat flux, and we gave that sum's delta function a Gaussian's standard deviation of 1.1 meV, which is four spacings of the lower half of the modes. The modes have Bose–Einstein statistics, and the structure is frozen at every temperature. Anharmonicity, the long free paths of sound waves, any electrons' heat and a film's interfaces are left out.", "known_error": "It usually reads low, and it failed its check on films. For about 55 bulk oxide glasses at room temperature, it gave a median 0.8 of the measured value, and 0.65 to 1.1 for eight in ten. About a quarter of those were measured as diffusivities, which we multiplied by our own heat capacities. For 19 oxide and nitride films the median was 0.8 too, but that range was 0.5 to 1.6, and it predicted the changes between one laboratory's films no better than assuming none. In–Zn and In–Ga–Zn oxides read 0.45 to 0.75, and no oxide of Hf or Zr could be checked. Other temperatures are nearly unchecked, and the cold values can be much lower still, as Si₃N₄'s was at 100 K.", "at_300_k_w_per_m_k": 0.826, "along_x_y_and_z_at_300_k_w_per_m_k": [0.791, 0.795, 0.893], "by_temperature_w_per_m_k": {"100 K": 0.413, "150 K": 0.569, "200 K": 0.683, "250 K": 0.766, "300 K": 0.826, "400 K": 0.904, "500 K": 0.949, "600 K": 0.976}}, "dielectric_response": {"method": "Perturbation theory in r²SCAN+rVV10 by our DFT code, on a shifted 2×2×2 mesh, with the ions' part from the harmonic modes at Γ. One soft mode can dominate that part in a cell.", "known_error": "These weren't themselves checked against measurements. In 356 oxide cells both constants were a median 2% above those of a method in VASP, whose static constant erred by about 25% against measured oxides. That one was 1.6 to 1.8 times too high for five of nine films with much La or Zr, and only 0.4 to 0.6 of the four highest measured constants, those of Nb₂O₅, SrTa₂O₆, LaLuO₃ and a bismuth borate.", "electronic_dielectric_constant": 4.47, "static_dielectric_constant": 21.2, "mean_born_charges_e": {"O": -2.54, "Ta": 5.98, "Zr": 5.5}}, "run_times": ["r²SCAN+rVV10 relaxation, perturbation theory with a field and Allen–Feldman sums in our DFT code (98 atoms): 488 s on 16 vCPUs (AMD EPYC)."]}